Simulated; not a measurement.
{"series": "Rh(Cp)* → Rh* + (Cp)* (Cp is cyclopentadienyl, C5H5), on the clean faces of conductors", "what_changes": "the face", "about": "These values are gathered from the members' own records, and the series may have further members that aren't given here. A pair of members is compared in the methods that have both. The methods disagree on it if two put it in opposite orders, each by more than any stated margin, and it's otherwise too close to tell if one is within that margin. Signs are counted likewise. A percentage is null where the mean size is within the margin. Agreement between methods doesn't show that they're right.", "quantities": [{"quantity": "the reaction's energy, in eV", "methods_and_checks": ["Plane-wave PAW DFT. rev-vdW-DF2 made the structures and vibrations, from starts that learned potentials proposed, and r²SCAN+rVV10, optB88-vdW and RPBE are single points on those structures. optB88-vdW is close kin to rev-vdW-DF2, so their agreement shows little, and RPBE has no dispersion, so it binds large fragments too weakly. A star marks what is adsorbed. Each fragment is alone in its cell on a clean face, where a film that grows is crowded and rough. Energies are electronic, with no zero-point energy unless they say so. Against 9 binding energies of H, O and small molecules on Ru, Rh and Ir, derived from measurements, the mean absolute error was 0.33 eV (29% of the mean size) in rev-vdW-DF2, 0.49 (43%) in r²SCAN+rVV10, 0.33 (29%) in optB88-vdW and 0.29 (25%) in RPBE. In rev-vdW-DF2, all of them were too strong. RPBE's error is mostly that of NH₃ and two alkanes, which it binds too weakly or not at all. In rev-vdW-DF2, 7 differences between them of over 0.2 eV (0.61 on average) were 25% off, and 100% had the right sign. So rev-vdW-DF2 missed our pass mark (0.2 eV and 25%, with differences under 50% off and 85% right in sign). Trends between faces are barely tested. No measured case had a halogen, a precursor or a large ligand, or was on Mo or a compound. In all 26 whole reactions that were checked against tabulated enthalpies (of metal halides, carbonyls and RuO₄), all four methods put the way from the gaseous precursor to the film too far uphill, by a mean 1.6 to 1.9 eV a molecule (47% to 57% of the mean size). Their spread doesn't show this error, and how it's shared among the steps is unknown."], "members": [{"member": "MnP-type RhSi(011)", "rev-vdW-DF2": 1.25, "r²SCAN+rVV10": 1.46, "optB88-vdW": 1.15, "RPBE": 1.6}, {"member": "Rh(100)", "rev-vdW-DF2": -0.43, "r²SCAN+rVV10": -0.52, "optB88-vdW": -0.39, "RPBE": 0.15}, {"member": "Rh(111)", "rev-vdW-DF2": 0.07, "r²SCAN+rVV10": 0.01, "optB88-vdW": 0.13, "RPBE": 0.69}, {"member": "Rh(211)", "note": "Rh(Cp)* has a ring that lies on the slab, and holds its Rh by only one carbon, so it's well on the way to splitting.", "rev-vdW-DF2": 0.12, "r²SCAN+rVV10": 0.14, "optB88-vdW": 0.11, "RPBE": 0.16}, {"member": "RhAl(110)", "rev-vdW-DF2": 0.84, "r²SCAN+rVV10": 0.91, "optB88-vdW": 0.86, "RPBE": 1.15}], "agreement": {"margin": 0.05, "all methods but RPBE": {"on_each_member's_sign": {"agree": 4, "disagree": 0, "too_close_to_tell": 1}, "on_each_pair's_order": {"agree": 9, "disagree": 0, "too_close_to_tell": 1}}, "all methods": {"on_each_member's_sign": {"agree": 3, "disagree": 1, "too_close_to_tell": 1}, "on_each_pair's_order": {"agree": 8, "disagree": 1, "too_close_to_tell": 1}}, "r²SCAN+rVV10 against rev-vdW-DF2": {"on_each_member's_sign": {"agree": 4, "disagree": 0, "too_close_to_tell": 1}, "on_each_pair's_order": {"agree": 9, "disagree": 0, "too_close_to_tell": 1}, "mean_difference": 0.03, "mean_absolute_difference_as_percent_of_the_mean_size": 16.6, "mean_absolute_difference_in_changes_between_members_as_percent_of_their_mean_size": 17.7}, "optB88-vdW against rev-vdW-DF2": {"on_each_member's_sign": {"agree": 5, "disagree": 0}, "on_each_pair's_order": {"agree": 9, "disagree": 0, "too_close_to_tell": 1}, "mean_difference": 0.002, "mean_absolute_difference_as_percent_of_the_mean_size": 8.5, "mean_absolute_difference_in_changes_between_members_as_percent_of_their_mean_size": 9.0}, "RPBE against rev-vdW-DF2": {"on_each_member's_sign": {"agree": 4, "disagree": 1}, "on_each_pair's_order": {"agree": 8, "disagree": 0, "too_close_to_tell": 2}, "mean_difference": 0.38, "mean_absolute_difference_as_percent_of_the_mean_size": 70.1, "mean_absolute_difference_in_changes_between_members_as_percent_of_their_mean_size": 34.6}}}, {"quantity": "the barrier, as the rise from the reactants to the highest of them, the top and the products, in eV", "methods_and_checks": ["Plane-wave PAW DFT. rev-vdW-DF2 made the structures and vibrations, from starts that learned potentials proposed, and r²SCAN+rVV10, optB88-vdW and RPBE are single points on those structures. optB88-vdW is close kin to rev-vdW-DF2, so their agreement shows little, and RPBE has no dispersion, so it binds large fragments too weakly. A star marks what is adsorbed. Each fragment is alone in its cell on a clean face, where a film that grows is crowded and rough. Energies are electronic, with no zero-point energy unless they say so. Against 15 barriers of small molecules on Ru, Rh, Ir and NiAl, derived from measurements (three are those of functionals that match molecular beams, one of them RPBE), the mean absolute error was 0.41 eV (46% of the mean size) in rev-vdW-DF2, 0.50 (55%) in r²SCAN+rVV10, 0.35 (39%) in optB88-vdW and 0.16 (18%) in RPBE. On average rev-vdW-DF2 put the 7 from the gas 0.56 eV (77%) too low, the 5 splittings on the surface 0.29 eV (31%) too low and the 3 recombinations 0.28 eV (22%) too high. In rev-vdW-DF2, 29 differences between them of over 0.2 eV (0.87 on average) were 58% off, and 86% had the right sign. So rev-vdW-DF2 missed our pass mark (0.2 eV and 25%, with differences under 50% off and 85% right in sign). RPBE met it. Trends between faces are barely tested. No measured case had a halogen, a precursor or a large ligand, or was on Mo or a silicide. In all 26 whole reactions that were checked against tabulated enthalpies (of metal halides, carbonyls and RuO₄), all four methods put the way from the gaseous precursor to the film too far uphill, by a mean 1.6 to 1.9 eV a molecule (47% to 57% of the mean size). Their spread doesn't show this error, and how it's shared among the steps is unknown."], "members": [{"member": "MnP-type RhSi(011)", "note": "The reactants are still whole on both sides of this saddle, so it only changes how they're bound.", "rev-vdW-DF2": 1.83, "r²SCAN+rVV10": 1.95, "optB88-vdW": 1.71, "RPBE": 2.06}, {"member": "Rh(100)", "rev-vdW-DF2": 0.63, "r²SCAN+rVV10": 0.53, "optB88-vdW": 0.69, "RPBE": 1.29}, {"member": "Rh(111)", "note": "The reactants are still whole on both sides of this saddle, so it only changes how they're bound.", "rev-vdW-DF2": 0.71, "r²SCAN+rVV10": 0.66, "optB88-vdW": 0.76, "RPBE": 1.3}, {"member": "Rh(211)", "note": "The Rh–C distance is already 2.80 Å in the minimum before this saddle, which is past what counts as a bond. Rh(Cp)* has a ring that lies on the slab, and holds its Rh by only one carbon, so it's well on the way to splitting.", "rev-vdW-DF2": 0.44, "r²SCAN+rVV10": 0.46, "optB88-vdW": 0.43, "RPBE": 0.58}, {"member": "RhAl(110)", "rev-vdW-DF2": 1.86, "r²SCAN+rVV10": 1.97, "optB88-vdW": 1.84, "RPBE": 2.24}], "agreement": {"margin": 0.05, "all methods but RPBE": {"on_each_member's_sign": {"agree": 5, "disagree": 0}, "on_each_pair's_order": {"agree": 9, "disagree": 0, "too_close_to_tell": 1}}, "all methods": {"on_each_member's_sign": {"agree": 5, "disagree": 0}, "on_each_pair's_order": {"agree": 8, "disagree": 0, "too_close_to_tell": 2}}, "r²SCAN+rVV10 against rev-vdW-DF2": {"on_each_member's_sign": {"agree": 5, "disagree": 0}, "on_each_pair's_order": {"agree": 9, "disagree": 0, "too_close_to_tell": 1}, "mean_difference": 0.02, "mean_absolute_difference_as_percent_of_the_mean_size": 7.3, "mean_absolute_difference_in_changes_between_members_as_percent_of_their_mean_size": 14.9}, "optB88-vdW against rev-vdW-DF2": {"on_each_member's_sign": {"agree": 5, "disagree": 0}, "on_each_pair's_order": {"agree": 9, "disagree": 0, "too_close_to_tell": 1}, "mean_difference": -0.008, "mean_absolute_difference_as_percent_of_the_mean_size": 4.8, "mean_absolute_difference_in_changes_between_members_as_percent_of_their_mean_size": 10.6}, "RPBE against rev-vdW-DF2": {"on_each_member's_sign": {"agree": 5, "disagree": 0}, "on_each_pair's_order": {"agree": 8, "disagree": 0, "too_close_to_tell": 2}, "mean_difference": 0.4, "mean_absolute_difference_as_percent_of_the_mean_size": 36.6, "mean_absolute_difference_in_changes_between_members_as_percent_of_their_mean_size": 34.7}}}]}